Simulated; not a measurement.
{"formula": "Ca2SiO4", "space_group": "P2_1/c", "property": "band gap under pressure", "method": {"name": "r²SCAN, from cells of slightly less and more volume with the shape and atoms relaxed, at 0 K", "program": "dft", "known_error": "In our tests of r²SCAN on nine mostly stiff crystals without moments, the gap's dE/d ln V was on average 1.0 eV from the measured one and its dE/dP 7 meV per GPa, though a soft crystal's error per GPa can be many times that."}, "notes": ["The remaining notes are on the crystal's structure and ground state.", "A real form can lie above another if it is made at high pressure or temperature. DFT can also misrank two forms, as r²SCAN puts rutile above anatase, and hcp Co above bcc.", "The gap in r²SCAN is typically 20 to 30% too narrow, by our tests."], "values": {"gap_slope_with_pressure_meV_per_GPa": 71.7, "gap_slope_with_log_volume_eV": -7.81, "least_direct_gap_slope_with_log_volume_eV": -7.81, "hydrostatic_bulk_modulus_GPa": 109}, "structure": {"cell": {"a": 5.505, "b": 6.738, "c": 10.385, "beta": 117.02}, "sites": [["Ca", "4e", 0.0171, 0.0024, 0.2986], ["Ca", "4e", 0.2951, 0.6562, 0.5687], ["Si", "4e", 0.3495, 0.2184, 0.5818], ["O", "4e", 0.1499, 0.1679, 0.1375], ["O", "4e", 0.2752, 0.1705, 0.9271], ["O", "4e", 0.2755, 0.5138, 0.0584], ["O", "4e", 0.3286, 0.7501, 0.3066]], "relaxed_in": "r²SCAN", "starting_structure": "a measured one from the Crystallography Open Database"}, "measured": ["The measured bulk modulus is 103 GPa, at room temperature, by x-ray diffraction under pressure (Xiong et al., American Mineralogist, 2016).", "Crystals usually soften as they warm, so a modulus that is measured at room temperature tends to lie below the true one at 0 K."], "ground_state": {"method": "r²SCAN", "program": "dft", "energy_above_hull_meV_per_atom": 14, "band_gap_eV": 5.64, "magnetic_order": "none"}, "notes_on_the_results": {"notes": ["With 2% less and more volume (steps of 0.02 in ln V), and the shape and atoms relaxed, the pressure changes by +2.29 and −2.07 GPa, which is a bulk modulus of 109 GPa. Each 1% of volume changes a by 0.37%, b by 0.29% and c by 0.40%, and the angles too.", "The r²SCAN gap changes by +156 meV when squeezed and by −156 meV when stretched, so dE/d ln V is −7.81 eV and dE/dP is 71.7 meV per GPa.", "The gap stays direct, so the least direct gap has nearly the same slope.", "The remaining notes are on the crystal's structure and ground state.", "The crystal lies 14 meV per atom above another structure of this formula, a measured one (COD 9014595) in space group Pnma."]}, "run_times": {"this_property": ["r²SCAN relaxation in a fixed cell, 9 runs (28 atoms, 120 k-points): from 23 s (1 step) to 68 s (6 steps) on 16 vCPUs (AMD EPYC), summing to 7.3 min.", "r²SCAN single point with band energies, 3 runs (28 atoms, 30 k-points): from 10 s to 15 s (both of those: bands at 55 k-points) on 16 vCPUs (AMD EPYC), summing to 36 s.", "Together these used 2.1 vCPU-hours."]}}